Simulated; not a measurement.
{"formula": "GdReB4", "space_group": "Pbam", "property": "magnetic ground state among collinear orders", "method": {"name": "r²SCAN", "program": "dft", "known_error": "On compounds whose moments are Gd's in our tests, it told rightly whether a magnet has a net moment or is an antiferromagnet in 74 of 88, and gave a net moment to 14 of the 68 antiferromagnets. Its competing phases and elements may have used one too. Put on one zero, their energies agreed within 0.13 meV per atom in nine of ten, but about one magnetic run in fifty ended in another state."}, "notes": ["The moments are spins alone, and a site's is that within a sphere whose radius is about 0.4 of its atom's shortest bond.", "The values with spin–orbit coupling rest on a further run, with no atom moved and the spins started along c. All the others leave it out.", "r²SCAN can choose the wrong magnetic order in a metal."], "caution": "Some of these results are doubtful; see the notes after them.", "structure": {"cell": {"a": 5.99, "b": 11.589, "c": 3.626}, "sites": [["Gd", "4g", 0.1254, 0.1505, 0], ["Re", "4g", 0.1312, 0.4135, 0], ["B", "4h", 0.0235, 0.6912, 0.5], ["B", "4h", 0.1133, 0.5468, 0.5], ["B", "4h", 0.1381, 0.9683, 0.5], ["B", "4h", 0.2149, 0.8159, 0.5]], "relaxed_in": "r²SCAN", "starting_structure": "a calculated one from the Materials Project"}, "values": {"magnetic_order": "antiferromagnetic", "kind_of_order_is_decided_in_this_method": false, "net_moment_μB_per_formula_unit": 0.0, "site_moments_μB": {"Gd": [6.94, -6.94], "Re": [0.11, -0.11]}, "with_spin_orbit": {"sizes_of_spin_moments_μB": {"Gd": 6.91}}, "without_it_on_the_same_k_points": {"sizes_of_spin_moments_μB": {"Gd": 6.94}}, "list_of_orders": [{"order": "the ground state's order (spins opposed in all of the Gd–Gd pairs at 3.63 Å, none at 3.78 Å and none at 3.80 Å)", "energy_meV_per_magnetic_atom": -4.0}, {"order": "spins opposed in all of the Gd–Gd pairs at 3.63 Å, all at 3.78 Å and none at 3.80 Å", "energy_meV_per_magnetic_atom": -1.6}, {"order": "spins opposed in none of the Gd–Gd pairs at 3.63 Å, all at 3.78 Å and none at 3.80 Å", "energy_meV_per_magnetic_atom": -1.5}, {"order": "spins opposed in all of the Gd–Gd pairs at 3.63 Å, none at 3.78 Å and all at 3.80 Å", "energy_meV_per_magnetic_atom": -1.2}, {"order": "parallel spins", "energy_meV_per_magnetic_atom": 0}]}, "ground_state": {"method": "r²SCAN", "program": "dft", "energy_above_hull_meV_per_atom": 0}, "notes_on_the_results": {"notes": ["By their coarse meshes of k-points, the list's energies can be several meV off.", "The magnetic order is undecided, since the lowest states are too close to rank with confidence. One of them has a net moment of 3.4 μB per formula unit, and the values are for another. Spins are opposed in all of the Gd–Gd pairs at 3.63 Å and in none at 3.78 Å. The spins form alternating (001) layers, 3.6 Å apart.", "This is the lowest state found from 13 collinear starts. The list's distances and energies, per Gd, are from rougher runs with fewer k-points, on the structure relaxed from parallel spins. With the full k-points, and relaxed only where that promised a gain, this state lies 4.3 meV per Gd below parallel spins. Relaxing this order promised next to no gain, so its structure is the one to which the parallel start relaxed. The list leaves out further states, from −1.0 up."]}}